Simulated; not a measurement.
{"formula": "Ca3Ga3TaSi2O14", "space_group": "P321", "property": "relaxed structure and ground state", "method": {"name": "revPBE", "program": "dft", "in_general": "The crystal is relaxed with density functional theory in a plane-wave PAW code, using revPBE, a GGA functional, with spin. DFT starts from a learned potential's guess (PET-MAD or PET-OMat) where that lies near the starting structure, and from the starting structure too where the guess goes far. A few collinear magnetic orders are tried wherever a moment survives, and the relaxation keeps the starting symmetry unless such an order lowers it. All this is at 0 K, for perfectly ordered crystals, without zero-point energy, spin–orbit coupling, a Hubbard U or long-range dispersion forces."}, "structure": {"cell": {"a": 8.291, "c": 5.058}, "sites": [["Ca", "3e", 0.4203, 0, 0], ["Ga", "3f", 0.7415, 0, 0.5], ["Ta", "1a", 0, 0, 0], ["Si", "2d", "1/3", "2/3", 0.5497], ["O", "2d", "1/3", "2/3", 0.2311], ["O", "6g", 0.0887, 0.2246, 0.233], ["O", "6g", 0.1547, 0.6748, 0.6891]], "relaxed_in": "revPBE", "starting_structure": "a measured one from the Crystallography Open Database", "before_relaxation": {"space_group": "P321", "cell": {"a": 8.108, "c": 4.985}, "sites": [["Ca", "3e", 0.4241, 0, 0], ["Ga", "3f", 0.7457, 0, 0.5], ["Ta", "1a", 0, 0, 0], ["Si", "2d", "1/3", "2/3", 0.5502], ["O", "2d", "1/3", "2/3", 0.2305], ["O", "6g", 0.0849, 0.225, 0.2367], ["O", "6g", 0.1572, 0.6806, 0.6871]]}}, "values": {"volume_Å3_per_atom": 13.09, "density_g_per_cm3": 4.36, "formation_energy_eV_per_atom": -2.497, "band_gap_eV": 3.89, "least_direct_gap_eV": 4.01, "magnetic_order": "none"}, "measured": ["Measured at an unlisted temperature: a = 8.108 Å and c = 4.985 Å (Zeitschrift für Kristallographie - New Crystal Structures 218, 389, 2003; COD 8100499). The relaxed volume is 6.1% larger. In the measured cell, the relaxed fractional coordinates put every atom within 0.05 Å of its measured place."], "notes_on_the_results": {"notes": ["Relaxed Ca₃Ga₃TaSi₂O₁₄: space group P321, 23 atoms in the primitive cell, 13.09 Å³ per atom, 4.36 g/cm³", "Neighbours: Ca has 8 O (4 at 2.40 to 2.42 and 4 at 2.74 to 2.94 Å). Ga has 4 O (2 at 1.87 and 2 at 1.89 Å) [GaO₄ tetrahedron, angles 102 to 126°]. Ta has 6 O at 2.01 Å [TaO₆ octahedron, angles 84 to 99°]. Si has 4 O (1 at 1.61 and 3 at 1.67 Å) [SiO₄ tetrahedron, angles 103 to 115°]. O1 has 1 Si at 1.61 Å and 3 Ca at 2.74 Å. O2 has 1 Ga at 1.87 Å, 1 Ta at 2.01 Å (Ga–O–Ta 118°) and 1 Ca at 2.40 Å. O3 has 1 Si at 1.67 Å, 1 Ga at 1.89 Å (Si–O–Ga 123°) and 2 Ca at 2.42 and 2.94 Å. The shortest Ga–Si distance is 3.13 Å, Ga–Ta 3.31 Å, Ca–Si 3.37 Å, Ca–Ta 3.48 Å, Ca–Ga 3.67 Å and Ga–Ga 3.71 Å.", "Formation energy: −2.497 eV per atom, from fcc Ca (space group Fm-3m), α-Ga (space group Cmce), bcc Ta (space group Im-3m), Si (space group Fd-3m) and O₂ molecules.", "Magnetism: no moments survive from a start with parallel spins.", "Band gap (revPBE): 3.89 eV, indirect, from a point near k = (0, 0, 0.33) to Γ. The least direct gap is 4.01 eV, at Γ. Here k is in the reciprocal axes of the conventional cell."]}, "run_times": {"this_calculation": ["The learned potential PET-MAD, first guess at the structure, which DFT may not use (23 atoms): 10 s on 4 vCPUs (AMD EPYC).", "revPBE single point, 2 runs (23 atoms): 20 s (36 k-points, spin-polarised) and 39 s (180 k-points) on 4 vCPUs.", "revPBE relaxation (23 atoms, 36 k-points, 7 steps): 1.8 min on 4 vCPUs (AMD EPYC).", "revPBE single point with band energies (23 atoms, 36 k-points, bands at 58 k-points): 12 s on 16 vCPUs (AMD EPYC).", "revPBE single point with band energies (23 atoms, 36 k-points, bands at 13 k-points): 17 s on 4 vCPUs (Intel Xeon).", "Together these used 16 vCPU-minutes."]}}